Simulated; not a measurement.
{"material": "amorphous Si₅₂La₂₅Zr₂₃ oxynitride with 12% N", "nominal_atomic_percent": {"La": 9.03, "N": 7.67, "O": 56.22, "Si": 18.78, "Zr": 8.31}, "how_its_cells_were_made": "The learned potential PET-MAD-S 1.6 cooled 6 melts of about 98 atoms (starting temperature 3900 to 4400 K) at 86 to 98 K/ps, with its pressure corrected to DFT's, to 45% of their starting temperature, and then to 300 K in a few ps. VASP, in r²SCAN+rVV10 without spin, then relaxed each glass's atoms and volume at 0 K. Springs kept the hot anions from pairing. So fast a quench leaves more disorder than a real glass has, and the composition may really crystallise or unmix.", "cell": "Number 4 of 6. One cell's values scatter about the glass's.", "atoms_in_the_cell": {"La": 10, "N": 8, "O": 57, "Si": 19, "Zr": 8}, "structure": {"method": "A learned potential's quench, last relaxed in r²SCAN+rVV10 by our DFT code.", "cubic_cell_side_angstrom": 11.274, "positions_angstrom": {"La": [[2.0, 4.48, 0.31], [6.24, 7.12, 0.61], [10.67, 7.92, 6.21], [0.57, 1.62, 2.99], [3.04, 9.9, 7.21], [8.41, 6.62, 3.83], [4.64, 7.19, 4.53], [0.27, 3.54, 6.41], [9.08, 0.5, 5.26], [9.31, 4.92, 0.24]], "N": [[6.96, 9.34, 10.49], [9.73, 2.12, 10.19], [1.4, 2.5, 10.1], [3.75, 6.15, 7.66], [2.84, 5.02, 5.48], [9.88, 1.67, 7.46], [4.9, 7.59, 9.92], [11.05, 0.41, 0.18]], "O": [[7.11, 1.67, 6.18], [0.98, 4.23, 3.59], [5.0, 10.33, 3.82], [2.51, 3.02, 7.67], [5.29, 3.87, 9.05], [4.04, 6.71, 1.68], [3.36, 4.01, 2.8], [2.43, 10.66, 4.82], [3.68, 1.42, 2.53], [4.46, 0.33, 6.44], [2.38, 8.19, 8.82], [6.57, 1.04, 9.04], [6.61, 8.18, 3.6], [8.73, 7.31, 0.09], [7.2, 8.09, 8.37], [9.38, 8.71, 4.15], [8.19, 0.16, 0.53], [0.09, 5.73, 10.78], [2.96, 8.5, 3.17], [0.56, 8.98, 4.04], [7.17, 5.54, 10.25], [3.95, 3.01, 0.44], [6.86, 3.06, 10.89], [7.48, 3.48, 4.22], [5.96, 5.48, 3.78], [2.33, 2.4, 4.69], [7.61, 10.03, 6.74], [8.27, 7.41, 6.09], [7.53, 10.87, 3.85], [5.16, 9.88, 8.39], [10.05, 7.41, 8.48], [10.5, 9.04, 1.72], [7.96, 3.58, 8.58], [9.34, 10.67, 9.6], [2.06, 8.3, 0.67], [6.55, 9.63, 1.7], [5.54, 0.27, 0.31], [5.67, 8.27, 6.22], [11.14, 8.78, 10.25], [1.56, 0.51, 8.17], [1.62, 10.59, 2.29], [2.48, 7.82, 5.9], [3.77, 1.32, 9.22], [10.94, 6.14, 4.7], [5.95, 4.12, 6.38], [2.57, 6.0, 10.01], [0.98, 6.18, 7.34], [10.75, 10.23, 6.73], [1.5, 6.43, 2.47], [10.41, 11.1, 3.41], [10.64, 2.23, 4.74], [5.8, 3.16, 2.22], [5.1, 2.4, 4.69], [0.04, 3.06, 1.01], [7.62, 5.08, 1.96], [10.24, 5.61, 2.32], [10.48, 4.08, 8.35]], "Si": [[0.25, 5.68, 3.26], [10.44, 9.5, 3.27], [6.45, 2.93, 5.41], [6.79, 10.55, 0.38], [9.43, 2.87, 8.61], [7.18, 8.42, 6.73], [6.83, 4.1, 9.64], [2.52, 3.95, 4.22], [6.66, 4.27, 2.99], [2.66, 7.47, 1.9], [2.42, 6.33, 6.57], [2.3, 1.86, 8.84], [5.92, 8.76, 9.29], [4.23, 2.83, 2.03], [1.95, 9.71, 3.61], [9.41, 0.51, 10.82], [3.54, 7.01, 9.15], [6.47, 9.82, 3.33], [0.06, 2.07, 10.96]], "Zr": [[6.23, 0.17, 7.39], [0.63, 9.75, 0.58], [4.04, 0.73, 4.43], [0.61, 6.98, 9.39], [4.22, 4.19, 7.34], [8.97, 8.48, 9.86], [5.31, 1.84, 10.43], [10.8, 0.12, 8.24]]}}, "density": {"method": "The volume that VASP's r²SCAN+rVV10 gave after the learned potential's quench.", "known_error": "It was 4% from the measured density (root mean square) in 45 oxide glasses and dense films.", "g_per_cm3": 4.26}, "thermal_conductivity": {"method": "Calculated by the harmonic theory of Allen and Feldman, in r²SCAN+rVV10 without spin, by our plane-wave PAW DFT code. That relaxed the cell's atoms again at its volume, to 0.003 eV/Å, and found its force constants by perturbation theory, at 500 eV and Γ. They were interpolated to 4×4×4 wavevectors, with the long-ranged forces of the Born charges. A mode's diffusivity sums its couplings to the others by the heat flux, and we gave that sum's delta function a Gaussian's standard deviation of 1.2 meV, which is four spacings of the lower half of the modes. The modes have Bose–Einstein statistics, and the structure is frozen at every temperature. Anharmonicity, the long free paths of sound waves, any electrons' heat and a film's interfaces are left out.", "known_error": "It usually reads low, and it failed its check on films. For about 55 bulk oxide glasses at room temperature, it gave a median 0.8 of the measured value, and 0.65 to 1.1 for eight in ten. About a quarter of those were measured as diffusivities, which we multiplied by our own heat capacities. For 19 oxide and nitride films the median was 0.8 too, but that range was 0.5 to 1.6, and it predicted the changes between one laboratory's films no better than assuming none. In–Zn and In–Ga–Zn oxides read 0.45 to 0.75, and no oxide of Hf or Zr could be checked. Other temperatures are nearly unchecked, and the cold values can be much lower still, as Si₃N₄'s was at 100 K.", "at_300_k_w_per_m_k": 0.648, "along_x_y_and_z_at_300_k_w_per_m_k": [0.704, 0.589, 0.651], "by_temperature_w_per_m_k": {"100 K": 0.353, "150 K": 0.47, "200 K": 0.549, "250 K": 0.606, "300 K": 0.648, "400 K": 0.704, "500 K": 0.739, "600 K": 0.761}}, "dielectric_response": {"method": "Perturbation theory in r²SCAN+rVV10 by our DFT code, on a shifted 2×2×2 mesh, with the ions' part from the harmonic modes at Γ. One soft mode can dominate that part in a cell.", "known_error": "These weren't themselves checked against measurements. In 356 oxide cells both constants were a median 2% above those of a method in VASP, whose static constant erred by about 25% against measured oxides. That one was 1.6 to 1.8 times too high for five of nine films with much La or Zr, and only 0.4 to 0.6 of the four highest measured constants, those of Nb₂O₅, SrTa₂O₆, LaLuO₃ and a bismuth borate.", "electronic_dielectric_constant": 3.45, "static_dielectric_constant": 12.7, "mean_born_charges_e": {"La": 4.11, "N": -2.4, "O": -2.11, "Si": 3.29, "Zr": 4.5}}, "run_times": ["r²SCAN+rVV10 relaxation, perturbation theory with a field and Allen–Feldman sums in our DFT code (102 atoms): 582 s on 16 vCPUs (AMD EPYC)."]}